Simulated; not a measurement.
{"defect": "interstitial H", "place": "0.2 Å into the amorphous HfSiO₄ from interface 1, the upper (001) face of Si under HfSiO₄", "stack": "HfSiO₄ on Si(001)", "series": ["interstitial H in a stack of HfSiO₄ on Si(001), by its depth at interface 1, the upper (001) face of Si under HfSiO₄"], "model": "The clean cell has 234 atoms and is 10.9 × 10.9 Å in the plane. It repeats 17 Å of Si and 16 Å of amorphous HfSiO₄, with no vacuum. The cell is a periodic stack of 17 Å of Si(001), at its own r²SCAN lattice in the plane, and 16 Å of amorphous HfSiO₄, of about 5.5 g/cm³. The channel's two faces have 24 Si–O and 4 Si–H bonds, and 2 Si–Si between their own atoms. The film has just enough oxygen to close every shell. The learned potentials NEP89 and PET-MAD melted the film and cooled it over about 160 ps, with restraints that kept the faces' chosen bonds, the layers and a small dipole, and kept it from crystallising. It was chosen from several such quenches for a clean gap and a weak field in the channel, in r²SCAN. r²SCAN made and undid 24 defects in it, to let it settle, and relaxed its atoms and its period. A real interface has many local structures, and this is only one model.", "method": "Plane-wave PAW DFT in our DFT code, with waves that fade out about a cutoff of 510 eV and end at 561, the one k-point (¼, ¼, ¼) and 0.01 eV of Gaussian smearing. The meta-GGA r²SCAN and the screened hybrid HSE06 each relaxed all the atoms, at a fixed lattice. The learned potential PET-MAD, which knows no charge, relaxed 70 starts near this site and proposed 26 forms. Rough neutral single points, and then the relaxed states' orbitals, suggested which charges could be stable with the Fermi level between about -1.6 and 2.7 eV on HSE06's scale below. No charge past ±4 was tried, nor past ±2 in a cell that differs from the clean one only by an O atom or an added H. r²SCAN relaxed the likeliest forms, and some that were built by rule, with the charge +1, 0 or −1. In each charge that it held, it also relaxed any new form among the lowest two that another learned potential found from those forms and 32 or more distortions. That search had two rounds, whose starts and forms are counted together, repeats included. The second had more and other distortions, and handed up to twice as many forms to r²SCAN. In the end each charge's Gaussian was moved across the layers from the defect's centre, by its fitted dipole over that charge and by 4 Å at most. The dipole was fitted again there, and that correction is the one used unless it gave a lower energy. The forms were then ranked again. HSE06 relaxed the lowest of them and further starts, with the charge +1, 0 or −1. Each charge's lowest state was then solved again, in every functional, with a free spin and a search for lower electronic states. A charge counts only if it stays at the defect. Its periodic images are removed by this study's own solution of Komsa and Pasquarello's model, with a Gaussian charge and a fitted dipole between layers of calculated permittivity, lined up at the far atoms. As a check, HSE06 relaxed each state again in a cell of twice the area, without that search. A layer's band edges are calculated apart, in the same functional on a k-mesh, and lined up by the potential at its inner atoms. They are the bulk material's, and lack a thin layer's confinement, though a monolayer's are those of the lone sheet. A crystal's have r²SCAN's shift from spin–orbit coupling, which nothing else has, and a glass's lie in the tails of its bands. No energy has vibrations or temperature.", "known_errors": "Against 10 measured levels of dangling bonds at Si and SiC under SiO₂, HSE06 was 0.58 eV off on average (28% of the gap). That failed our check, as it did no better between like cases than predicting no change. On Si its +1/0 levels were on average 0.31 eV too low (28%), and its 0/−1 levels 0.13 eV too high (12%). On SiC those of a C adatom over a second-layer C, which may not be the measured centre, were 2.01 eV too high (62%). Against 46 measured levels of main-group defects in bulk crystals, placed in the middle of such stacks' channels, HSE06 gave a value for 43, and was 0.13 eV off on average (7% of the gap). That missed our marks, but beat predicting no change between like cases. Against 24 measured levels of transition metals placed likewise, HSE06 was 0.18 eV off on average (13% of the gap). That passed our check. Against 9 measured levels in insulators, which are less surely assigned, HSE06 gave a value for 7, and was 0.54 eV off on average (8% of the insulator's calculated gap), mostly too low. That missed our marks, but beat predicting no change between like cases. Against 36 measured valence offsets at insulators, HSE06 was 0.73 eV off on average (36% of their size), mostly too low. That missed our marks, but beat predicting no change between like cases. HSE06's isotropic hyperfine couplings were a median of 22% from 9 measured ones. That missed our marks, but beat predicting no change between like cases. A 4×4 k-mesh moved r²SCAN's formation energies of seven defects by up to 0.03 eV (about 1%) in a stack on Si that is 12 Å wide, and a Si vacancy's by 0.18 eV (about 5%) in one of 11 Å. The search for forms had one round unless the method says two, and it can miss a lower one, above all in a glass. After one round, a harder search put some charge over 0.1 eV lower in r²SCAN in 18 of 70 random defects, by 0.55 eV on average (19% of those formation energies) and up to 1.3. After two, a third round did so in 8 of 50 others, by 0.47 eV on average (23% of those formation energies) and up to 1.0. A state with fewer than two unpaired electrons had our DFT code's light search for lower electronic states, and its standard one lowered none of 180 such states. In 139 defects, VASP's r²SCAN levels on the same structures differed by 0.02 eV on average (0.8% of the first layer's HSE06 gap).", "notes": ["In HSE06's charge 0 the defect's rebonding has left Si104 short of a bond, about 5 Å away and 0.3 Å into the Si from interface 1, the upper (001) face of Si under HfSiO₄. In charge 0 an unpaired electron is centred there. A carrier on such an atom counts as staying at the defect, but the place given doesn't follow it there.", "A cell of twice the area moves HSE06's energy of charge +1 by +0.34 eV, so the values aren't converged to better than that.", "The defect may have further levels in its own layer's wider gap, since a charge whose orbital lies in the bands of Si can't be kept on it here.", "In charge −1 it lies 1.1 Å into the Si from interface 1, the upper (001) face of Si under HfSiO₄.", "At a level outside the gap of Si, one of the two charges would in time give its carrier to those bands. It stays at the defect here, since this thin cell's gap is wider or its own atoms hold it."], "conventions": "Edges, levels and orbitals count from each functional's own valence edge of Si, where that layer comes nearest to the defect. A formation energy has the Fermi level there, and exchanges atoms with H₂ molecules. Atoms keep their numbers in the clean stack. The near atoms' places count from the defect's centre, with z across the layers. Each is at its periodic image nearest that, so a bond may cross the cell's edge. An IAO charge is an atom's charge in our DFT code's intrinsic atomic orbitals. A distortion includes any shift of whole layers against each other, which so small a cell can exaggerate.", "band_edges_eV": {"HSE06": {"Si": {"valence": 0.0, "conduction": 1.13}, "amorphous HfSiO₄": {"valence": -2.76, "conduction": 3.14}}, "HISS": {"Si": {"valence": 0.0}, "amorphous HfSiO₄": {"valence": -3.16, "conduction": 3.57}}, "TASK": {"Si": {"valence": 0.0, "conduction": 1.0}, "amorphous HfSiO₄": {"valence": -2.51, "conduction": 3.21}}, "r²SCAN": {"Si": {"valence": 0.0, "conduction": 0.76}, "amorphous HfSiO₄": {"conduction": 2.54}}, "G₀W₀ from HSE06, in the bulk crystal, on HSE06's scale, with no like correction to the defect's levels": {"known_error": "G₀W₀'s edges aren't shown to be better than the hybrids'.", "Si": {"valence": -0.55, "conduction": 0.86}}}, "lowest held charges as the Fermi level rises through the gap of Si": {"HSE06": ["+1"], "HISS": ["+1"], "TASK": ["+1"], "r²SCAN": ["+1"]}, "charge_transition_levels": [{"charges": "+1/0", "eV": {"HSE06": 1.92, "TASK": 1.81, "r²SCAN": 1.52}, "against Si": {"over the conduction edge": ["HSE06", "HISS", "TASK", "r²SCAN"]}, "in_HSE06": {"both_charges_can_be_the_lowest": false, "mass_weighted_distortion_angstrom_root_u": 16.3, "note": "The two charges differ in their bonds, so the distortion and any relaxation energy include that rebonding, which may have a barrier.", "from the edges of Si, eV": {"over_valence": 1.92, "under_conduction": -0.8}, "from the edges of amorphous HfSiO₄, eV": {"over_valence": 4.68, "under_conduction": 1.22}, "at the fixed atoms of charge 0": {"vertical_level_eV": 0.0, "relaxation_energy_eV": 1.92}, "eV in a cell of twice the area": 1.58}}, {"charges": "+1/−1", "eV": {"HSE06": 1.2, "HISS": 1.49, "TASK": 1.11, "r²SCAN": 0.93}, "against Si": {"over the conduction edge": ["HSE06", "HISS", "TASK", "r²SCAN"]}, "in_HSE06": {"both_charges_can_be_the_lowest": true, "mass_weighted_distortion_angstrom_root_u": 16.0, "note": "The two charges differ in their bonds, so the distortion and any relaxation energy include that rebonding, which may have a barrier.", "from the edges of Si, eV": {"over_valence": 1.2, "under_conduction": -0.07}, "from the edges of amorphous HfSiO₄, eV": {"over_valence": 3.96, "under_conduction": 1.94}, "eV in a cell of twice the area": 1.05}}, {"charges": "0/−1", "eV": {"HSE06": 0.48, "HISS": 0.76}, "against Si": {"in the gap": ["HSE06", "HISS", "TASK", "r²SCAN"]}, "in_HSE06": {"both_charges_can_be_the_lowest": false, "mass_weighted_distortion_angstrom_root_u": 9.9, "note": "The two charges differ in their bonds, so the distortion and any relaxation energy include that rebonding, which may have a barrier.", "from the edges of Si, eV": {"over_valence": 0.48, "under_conduction": 0.65}, "from the edges of amorphous HfSiO₄, eV": {"over_valence": 3.24, "under_conduction": 2.66}, "eV in a cell of twice the area": 0.52}}], "charge_states": [{"charge": "+1", "formation_energy_eV": {"HSE06": -0.78, "HISS": -1.12, "r²SCAN": -0.52}, "in_HSE06": {"net_spin_moment_mu_B": 0, "atoms": [{"atom": "H235", "bonds_angstrom": {"Si102": 1.474}, "iao_charge": -0.14}, {"atom": "Si94", "bonds_angstrom": {"O113": 1.672, "Si97": 2.301, "Si86": 2.331, "Si81": 2.37}, "bond_angles_degrees": [96.9, 104.5, 112.2, 112.4, 114.4, 115.4], "iao_charge": 0.5, "iao_charge_in_the_clean_stack": -0.16}, {"atom": "Si102", "bonds_angstrom": {"H235": 1.474, "O113": 1.638, "O106": 1.644, "Si93": 2.321}, "bond_angles_degrees": [106.0, 106.3, 106.6, 108.8, 113.1, 115.5], "iao_charge": 1.09, "iao_charge_in_the_clean_stack": 1.09}, {"atom": "O113", "bonds_angstrom": {"Si102": 1.638, "Si94": 1.672}, "bond_angles_degrees": [133.7], "iao_charge": -0.9, "iao_charge_in_the_clean_stack": -0.84}, {"atom": "Hf214", "bonds_angstrom": {"O154": 1.934, "O142": 1.98, "O183": 1.995, "O223": 2.085, "O227": 2.202}, "iao_charge": 1.65, "iao_charge_in_the_clean_stack": 1.6}, {"atom": "O154", "bonds_angstrom": {"Si219": 1.611, "Hf214": 1.934}, "bond_angles_degrees": [150.9], "iao_charge": -0.83, "iao_charge_in_the_clean_stack": -0.81}, {"atom": "Si156", "bonds_angstrom": {"O165": 1.611, "O226": 1.617, "O133": 1.645, "O185": 1.646}, "bond_angles_degrees": [94.5, 108.5, 111.2, 113.7, 114.0, 114.4], "iao_charge": 1.78, "iao_charge_in_the_clean_stack": 1.72}, {"atom": "Si219", "bonds_angstrom": {"O112": 1.599, "O154": 1.611, "O215": 1.611, "O133": 1.678}, "bond_angles_degrees": [102.5, 106.8, 108.8, 110.8, 113.2, 114.0], "iao_charge": 1.81, "iao_charge_in_the_clean_stack": 1.78}], "new_bonds_angstrom": {"Si94–O113": 1.67, "Si102–H235": 1.47, "O154–Si219": 1.61}, "broken_bonds_angstrom": {"Si94–Si102": 3.04, "O113–Hf214": 3.47, "O154–Si156": 2.95, "Si219–O220": 3.08}, "largest_move_of_a_host_atom_angstrom": {"beyond": 0.41}, "included_correction_for_periodic_images_eV": 0.06, "near_atoms_angstrom": {"H114": [1.1, 1.04, 0.55], "Si103": [1.55, -0.8], "O109": [-1.71, -1.42, 0.89], "O135": [0.38, 0.63, 2.81], "Si98": [-2.13, -1.94, -0.58], "Si92": [-0.32, 2.5, -1.94], "Si93": [2.4, -0.13, -2.1], "H235": [3.0, -1.0, 0.84], "O215": [1.22, -1.95, 2.73], "Si90": [-0.46, -2.98, -1.94], "Si191": [0.33, -0.83, 3.51], "Si89": [-3.16, -0.34, -1.97], "Si85": [0.98, -1.62, -3.26], "Si127": [-0.51, 1.94, 3.23], "Si84": [-1.74, 1.08, -3.23], "O203": [-2.05, 1.77, 2.72], "O112": [1.33, -3.62, 0.63], "Si102": [3.78, -0.91, -0.41], "Si219": [1.79, -3.33, 2.13], "O113": [4.38, -2.4, -0.7], "O227": [-4.12, -1.14, 2.74], "O106": [5.08, 0.05, -0.06], "O154": [3.4, -3.36, 2.2], "O183": [4.38, -0.71, 2.95], "O133": [1.36, -4.67, 3.04], "Si81": [-4.51, -1.64, -3.39], "Si97": [-4.17, -4.29, -0.84], "Hf214": [5.09, -2.56, 2.69], "Si94": [5.13, -3.11, -2.02], "O223": [-4.32, -4.0, 2.45], "Si86": [3.67, -4.44, -3.26], "O165": [2.92, -3.8, 4.99], "O185": [3.45, 4.65, 3.9], "Si156": [2.32, -5.12, 4.3], "O226": [1.58, 4.82, 5.39], "O142": [-5.61, -2.78, 4.64]}}, "change of HSE06's formation energy in a cell of twice the area, eV": 0.34, "higher_forms_without_the_electronic_search": {"r²SCAN": [{"eV_higher": 0.36, "net_spin_moment_mu_B": 0, "new_bonds_angstrom": {"O113–H235": 0.97, "O154–Si219": 1.61}, "broken_bonds_angstrom": {"O154–Si156": 2.62, "Si219–O220": 2.99}}, {"eV_higher": 0.46, "net_spin_moment_mu_B": 0, "new_bonds_angstrom": {"O113–H235": 0.98}}, {"eV_higher": 0.85, "net_spin_moment_mu_B": 0, "new_bonds_angstrom": {"Si93–H235": 1.62, "Si102–H235": 1.67}, "broken_bonds_angstrom": {"Si93–Si102": 3.09}}, {"eV_higher": 1.33, "net_spin_moment_mu_B": 0, "new_bonds_angstrom": {"Si103–H235": 1.48}, "broken_bonds_angstrom": {"Si103–Si104": 3.81}}, {"eV_higher": 2.15, "net_spin_moment_mu_B": 0, "new_bonds_angstrom": {"Si95–O112": 1.69, "Si101–H235": 1.72, "Si219–H235": 1.57}, "broken_bonds_angstrom": {"Si95–Si101": 2.99, "O112–Si219": 3.76}}]}}, {"charge": "0", "formation_energy_eV": {"HSE06": 1.14, "HISS": 1.09, "r²SCAN": 1.0}, "in_HSE06": {"net_spin_moment_mu_B": 1, "atoms": [{"atom": "H235", "bonds_angstrom": {"Si103": 1.485}, "iao_charge": -0.07}, {"atom": "Si104", "bonds_angstrom": {"O115": 1.638, "Si96": 2.358, "Si95": 2.377}, "bond_angles_degrees": [104.8, 118.2, 124.6], "iao_charge": 0.54, "iao_charge_in_the_clean_stack": 0.6}, {"atom": "Si103", "bonds_angstrom": {"H114": 1.478, "H235": 1.485, "Si93": 2.34, "Si92": 2.345}, "bond_angles_degrees": [105.3, 106.6, 109.0, 110.4, 112.0, 113.2], "iao_charge": 0.21, "iao_charge_in_the_clean_stack": 0.06}], "new_bonds_angstrom": {"Si103–H235": 1.48}, "broken_bonds_angstrom": {"Si103–Si104": 4.09}, "largest_move_of_a_host_atom_angstrom": {"within 5 Å": 0.8, "beyond": 0.98}, "hirshfeld_spins": {"Si104": 0.5}, "hyperfine_couplings_MHz": [{"atom": "Si104", "isotope": "Si-29", "isotropic": -381.0, "principal_values": [-499.6, -323.7, -319.6]}, {"atom": "Si87", "isotope": "Si-29", "isotropic": -49.6, "principal_values": [-58.7, -45.8, -44.2]}, {"atom": "Si88", "isotope": "Si-29", "isotropic": -43.3, "principal_values": [-53.8, -38.6, -37.4]}, {"atom": "Si95", "isotope": "Si-29", "isotropic": -33.3, "principal_values": [-39.9, -32.1, -27.9]}], "included_correction_for_periodic_images_eV": 0.0, "near_atoms_angstrom": {"H235": [0.0, 0.0, 0.0], "Si103": [0.99, 0.94, -0.59], "H114": [1.68, 1.65, 0.5], "O109": [-1.79, -1.46, 0.93], "O135": [0.22, 0.64, 2.81], "Si98": [-2.1, -1.98, -0.57], "Si92": [-0.27, 2.43, -1.88], "Si93": [2.47, -0.36, -1.86], "O215": [0.96, -1.96, 2.79], "Si90": [-0.44, -3.03, -1.95], "Si191": [0.12, -0.78, 3.57], "Si89": [-3.05, -0.38, -2.04], "Si85": [1.05, -1.69, -3.23], "Si84": [-1.66, 1.07, -3.26], "O112": [1.22, -3.59, 0.67], "Si127": [-0.61, 1.97, 3.29], "O203": [-2.17, 1.85, 2.88], "O115": [3.54, 3.17, 1.0], "Si104": [3.91, 3.8, -0.46], "Si95": [2.42, 5.13, -1.77], "Si96": [5.03, 2.44, -2.03]}}, "change of HSE06's formation energy in a cell of twice the area, eV": 0.0, "higher_forms_without_the_electronic_search": {"r²SCAN": [{"eV_higher": 0.05, "net_spin_moment_mu_B": 1, "new_bonds_angstrom": {"Si102–H235": 1.48}, "broken_bonds_angstrom": {"Si93–Si102": 3.09}}]}}, {"charge": "−1", "formation_energy_eV": {"HSE06": 1.62, "HISS": 1.85, "r²SCAN": 1.34}, "in_HSE06": {"net_spin_moment_mu_B": 0, "atoms": [{"atom": "H235", "bonds_angstrom": {"Si101": 1.507}, "iao_charge": -0.18}, {"atom": "Si101", "bonds_angstrom": {"H235": 1.507, "O112": 1.634, "Si90": 2.321, "Si95": 2.368}, "bond_angles_degrees": [92.3, 97.4, 100.2, 108.4, 118.3, 129.5], "iao_charge": 0.75, "iao_charge_in_the_clean_stack": 1.02}, {"atom": "O105", "bonds_angstrom": {"Si100": 1.652, "Hf196": 2.072}, "bond_angles_degrees": [105.4], "iao_charge": -0.87, "iao_charge_in_the_clean_stack": -0.87}], "new_bonds_angstrom": {"Si101–H235": 1.51}, "broken_bonds_angstrom": {"Si101–O105": 2.66}, "largest_move_of_a_host_atom_angstrom": {"within 5 Å": 0.82, "beyond": 0.24}, "included_correction_for_periodic_images_eV": 0.04, "near_atoms_angstrom": {"H114": [1.13, 1.08, 0.62], "Si103": [1.51, 1.46, -0.76], "O109": [-1.8, 0.92], "O135": [0.19, 0.65, 2.85], "Si98": [-2.11, -1.97, -0.57], "Si92": [-0.25, 2.48, -1.91], "Si93": [2.48, -0.33, -1.91], "Si90": [-0.43, -2.99, -1.96], "O215": [0.94, -1.95, 2.88], "Si191": [0.09, -0.77, 3.61], "Si89": [-3.06, -0.38, -2.05], "Si85": [1.01, -1.62, -3.26], "O112": [1.26, -3.49, 0.75], "Si84": [-1.64, 1.07, -3.25], "Si127": [-0.65, 1.97, 3.31], "H235": [2.42, -3.01, -1.3], "O203": [1.82, 2.93], "Si101": [1.34, -3.95, -0.81], "Si100": [-1.35, 4.13, -0.6], "O105": [-0.37, 5.18, 0.21], "Hf196": [-0.9, 4.99], "Si95": [2.41, 5.05, -1.77]}}, "change of HSE06's formation energy in a cell of twice the area, eV": 0.05, "higher_forms_without_the_electronic_search": {"r²SCAN": [{"eV_higher": 0.26, "net_spin_moment_mu_B": 0, "new_bonds_angstrom": {"Si95–O112": 1.64, "Si100–Si101": 2.38, "Si219–H235": 1.46}, "broken_bonds_angstrom": {"Si95–Si101": 2.97, "Si100–O105": 2.93, "O107–Hf172": 3.33, "O111–Hf196": 3.02, "O112–Si219": 4.05}}, {"eV_higher": 0.46, "net_spin_moment_mu_B": 0, "new_bonds_angstrom": {"Si93–H235": 1.52}, "broken_bonds_angstrom": {"Si88–Si93": 2.98}}, {"eV_higher": 0.51, "net_spin_moment_mu_B": 0, "new_bonds_angstrom": {"Si102–H235": 1.49}}, {"eV_higher": 0.58, "net_spin_moment_mu_B": 0, "new_bonds_angstrom": {"Si103–H235": 1.48}, "broken_bonds_angstrom": {"Si103–Si104": 2.97}}, {"eV_higher": 0.74, "net_spin_moment_mu_B": 0, "new_bonds_angstrom": {"H114–H235": 0.75}, "broken_bonds_angstrom": {"Si103–H114": 2.54}}, {"eV_higher": 0.81, "net_spin_moment_mu_B": 0, "new_bonds_angstrom": {"Si90–H235": 1.57}, "broken_bonds_angstrom": {"Si82–Si90": 2.7}}, {"eV_higher": 0.99, "net_spin_moment_mu_B": 0, "new_bonds_angstrom": {"Si90–H235": 1.76}}]}}], "agreement_of_the_functionals": {"formation_energies_of_one_sign": "3 of 3"}, "run_times": ["r²SCAN relaxation in our DFT code (234 atoms): 97 s on 16 vCPUs (AMD EPYC).", "search of the defect's forms with the learned potential PET-MAD, 2 runs (235 atoms): 454 to 539 s each on 16 vCPUs (Intel Xeon).", "r²SCAN single point with a search for lower states in our DFT code (234 atoms): 191 s on 16 vCPUs (AMD EPYC).", "r²SCAN rough single points on the proposed forms in our DFT code, 6 runs (235 atoms): 24 to 129 s each on 16 vCPUs (AMD EPYC, AMD EPYC 9755, Intel Xeon, Intel Xeon 6975P-C).", "r²SCAN relaxation in our DFT code, 29 runs (234 to 235 atoms): 11 to 26 s each on one H100.", "relaxations with a learned potential, and not DFT, 6 runs (235 atoms): 3 to 17 s each on one shared H100.", "r²SCAN single point with a search for lower states in our DFT code, 5 runs (235 atoms): 14 to 15 s each on one H100.", "HSE06 relaxation in our DFT code (234 atoms): 419 s on 16 vCPUs (AMD EPYC).", "HSE06 single point with a search for lower states in our DFT code (234 atoms): 46 s on one H200.", "HSE06 relaxation in our DFT code, 6 runs (235 to 469 atoms): 18 to 110 s each on one H100.", "HSE06 single point with a search for lower states in our DFT code, 4 runs (235 atoms): 45 to 53 s each on one H100.", "HISS single point with a search for lower states in our DFT code, 4 runs (234 to 235 atoms): 58 to 94 s each on one H100.", "TASK single point with a search for lower states in our DFT code, 3 runs (235 atoms): 15 to 16 s each on one H100.", "TASK single point with a search for lower states in our DFT code (234 atoms): 209 s on 16 vCPUs (AMD EPYC).", "HSE06 relaxation in our DFT code (468 atoms): 43 s on one H200."]}